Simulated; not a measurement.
{"formula": "V2CrMn", "space_group": "Fm-3m", "property": "magnetic moments under pressure", "method": {"name": "r²SCAN, from cells of slightly less and more volume with the shape and atoms relaxed, at 0 K", "program": "dft", "known_error": "In our tests of r²SCAN on three strongly magnetic metals, the net moment's fall with pressure was within 12% of the measured one in two of them, but three times too small in YFe₂, and in 29 crystals whose d ln m/d ln V was 1 or more, another meta-GGA found no magnetic order in half, and typically differed by a factor of two in the rest."}, "notes": ["r²SCAN can give V, Cr or Mn moments that are too large, or that the real metal lacks, and may then make it far too soft. In one test, on ten metals in which a third or more of the atoms were of those elements and had at least 1 μB, three bulk moduli were 24 to 43% below the measured ones, and the rest within 18%.", "The remaining notes are on the crystal's structure and ground state.", "r²SCAN can give a metal moments that are too large, or that the real one lacks, and can choose the wrong order."], "structure": {"cell": {"a": 5.871}, "sites": [["V", "8c", 0.25, 0.25, 0.25], ["Cr", "4a", 0, 0, 0], ["Mn", "4b", 0.5, 0.5, 0.5]], "relaxed_in": "r²SCAN", "starting_structure": "a calculated one from the Open Quantum Materials Database"}, "values": {"log_moment_slope_with_log_volume": 3.34, "hydrostatic_bulk_modulus_GPa": 119}, "ground_state": {"method": "r²SCAN", "program": "dft", "energy_above_hull_meV_per_atom": 0, "magnetic_order": "ferrimagnetic"}, "notes_on_the_results": {"notes": ["With 2% less and more volume (steps of 0.02 in ln V), and the shape and atoms relaxed, in the same magnetic order, the pressure changes by +2.52 and −2.24 GPa, which is a bulk modulus of 119 GPa.", "The integral of the spin density's size, which is 1.81 μB per atom, changes by −6.82% when squeezed and by +6.53% when stretched, so d ln m/d ln V is 3.34. The net moment changes by −0.017 and +0.018 μB per formula unit."]}, "run_times": {"this_property": ["r²SCAN relaxation in a fixed cell, 3 runs (4 atoms, 16×16×16 k-mesh, spin-polarised, 1 step): 5 to 8 s each on 16 vCPUs (AMD EPYC), summing to 20 s."]}}